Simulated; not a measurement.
{"formula": "Ti5ZnGa3", "space_group": "P6_3/mcm", "property": "Bader charges", "method": {"name": "r²SCAN, with Bader's analysis of the density", "program": "our DFT code", "known_error": "In our tests on over 100 crystals, our DFT code's and VASP's mean charges of an element differed by 0.01 e in the median, and by about 0.3 e at most, in perchlorates, where our DFT code's match a calculation with all the electrons."}, "notes": ["Sites are numbered by element in the order of the structure's list, and are given only where an element's atoms differ by 0.05 e or more.", "A Bader charge is not an oxidation state: in a salt it's usually smaller, and in an alloy it also counts how the atoms share the space.", "Our own script averages the atoms' charges, and gives any maximum of the density on a bond between two like atoms of a non-metal or metalloid to those atoms.", "Electrons between the atoms, as in an electride, count as an atom's unless the density has a maximum there.", "The remaining notes are on the crystal's structure and ground state.", "r²SCAN can give a metal moments that are too large, or that the real one lacks, and can choose the wrong order."], "values": {"mean_charges_e": {"Ti": 1.02, "Zn": -0.61, "Ga": -1.49}, "charges_of_unlike_sites_e": {"Ti1": 0.94, "Ti2": 1.07}, "mean_basin_volumes_Å3": {"Ti": 12.1, "Zn": 16.7, "Ga": 21.6}}, "structure": {"cell": {"a": 7.795, "c": 5.397}, "sites": [["Ti", "4d", "1/3", "2/3", 0], ["Ti", "6g", 0.2986, 0, 0.25], ["Zn", "2b", 0, 0, 0], ["Ga", "6g", 0.6337, 0, 0.25]], "relaxed_in": "r²SCAN", "starting_structure": "a calculated one from the Alexandria database"}, "ground_state": {"method": "r²SCAN", "program": "our DFT code", "energy_above_hull_meV_per_atom": 15, "magnetic_order": "antiferromagnetic"}, "run_times": {"this_property": ["Our DFT code, r²SCAN single point with Bader charges (18 atoms, 441 k-points, spin-polarised): 77 s on 16 vCPUs (AMD EPYC)."]}}